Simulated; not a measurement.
{"formula": "Ba(ClO4)2", "space_group": "Fddd", "property": "electronic permittivity and Born charges", "method": {"name": "HSE06 perturbation theory, with the ions held, on the structure from r²SCAN", "program": "dft", "known_error": "In our tests of HSE06 on 19 crystals without moments, the electronic permittivity was typically 2% from the measured one, and at worst 35% too low."}, "notes": ["The indices and the reflectance, at normal incidence, hold well below the gap and above the vibrations, and the polarisability is by Clausius and Mossotti's relation. A single permittivity is a mean over directions, and the single index and the reflectance follow from the mean electronic permittivity. The principal indices are listed lowest first, and the birefringence is their spread.", "Tensors have x along a and y in the plane of a and b, and a Born tensor is that of the atom at its site's listed position, with a row for each direction of the field. An element's sites are numbered in the structure's order.", "The structure's stability wasn't tested in HSE06.", "The remaining notes are on the crystal's structure and ground state.", "The gap in r²SCAN is typically 20 to 30% too narrow, by our tests."], "values": {"electronic_permittivity": 2.48, "refractive_index": 1.57, "principal_refractive_indices": [1.556, 1.578, 1.588], "birefringence": 0.031, "reflectance_below_the_gap": 0.05, "electronic_polarisability_Å3_per_formula_unit": 12.1, "electronic_permittivity_tensor": [[2.49, 0, 0], [0, 2.52, 0], [0, 0, 2.42]], "born_charges_e": [{"site": "Ba", "mean": 2.96, "tensor": [[3.0, 0, 0], [0, 3.14, 0], [0, 0, 2.73]]}, {"site": "Cl", "mean": 3.52, "tensor": [[3.64, 0, 0.06], [0, 3.55, 0], [-0.01, 0, 3.35]]}, {"site": "O1", "mean": -1.18, "tensor": [[-1.67, -0.62, 0.18], [-0.65, -1.16, 0.14], [0.15, 0.12, -0.7]]}, {"site": "O2", "mean": -1.32, "tensor": [[-0.9, -0.17, 0.29], [-0.14, -1.4, 0.5], [0.32, 0.53, -1.66]]}]}, "structure": {"origin_choice": 2, "cell": {"a": 7.28, "b": 11.703, "c": 14.398}, "sites": [["Ba", "8a", 0.125, 0.125, 0.125], ["Cl", "16f", 0.125, 0.4283, 0.125], ["O", "32h", 0.0318, 0.2478, 0.8557], ["O", "32h", 0.0877, 0.3534, 0.2042]], "relaxed_in": "r²SCAN", "starting_structure": "a measured one from the Crystallography Open Database"}, "ground_state": {"method": "r²SCAN", "program": "dft", "energy_above_hull_meV_per_atom": 81, "magnetic_order": "none"}, "run_times": {"this_property": ["HSE06 single point (22 atoms, 12 k-points): 11 s on 16 vCPUs (AMD EPYC).", "HSE06 DFPT permittivity and Born charges with their ground state (22 atoms, 12 k-points, further k-points of its own for the field's response): 54 s on 16 vCPUs (Intel Xeon).", "Together these used 17 vCPU-minutes."]}}